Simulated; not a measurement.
{"molecule": "Mo(NtBu)Br2", "what": "The cross section and rate for the ionisation of dibromo(tert-butylimido)molybdenum by electrons, with its polarisability, in the gas", "formula": "C4H9Br2MoN", "ligands": {"NtBu": "tert-butylimido"}, "about": "Each species is calculated as one molecule in vacuum, in its lowest form found. Molecules are chosen to fill series, and some have never been made.", "series": ["The ions of M(NtBu)Br2, in the gas", "The ions of Mo(NtBu)X2, in the gas", "The ions of Mo(NtBu)ₙBr2, in the gas", "The ions of Mo(NtBu)Brₙ, in the gas"], "method": {"structure": "The lowest form found of the neutral, a triplet, from starts that the learned potential OrbMol-v2 proposed. It was relaxed in ωB97X-D3(BJ), in PySCF.", "cross_section": "The binary-encounter-Bethe (BEB) model of Kim and Rudd (Phys. Rev. A 50, 3954), a formula with no fitted constant, on the binding and kinetic energies of Hartree–Fock orbitals from PySCF 2.15.1. Those are in def2-TZVP. The level with the largest share (76%) of the orbital that ωB97X-D3(BJ)'s ion lacks is moved to ωB97M-V's vertical ionisation energy, as is any that lies above that, and the others keep Hartree–Fock's energies, which are often too deep. The rates depend strongly on those levels, so they're rougher than the peak. It's the total over all the ions that a collision gives, but leaves out excitation followed by autoionisation. Orbitals of like energies are listed together. Atoms beyond Ne have that basis uncontracted, and SBKJC core potentials, after Huo and Kim (Chem. Phys. Lett. 319, 576). Ionisation from those cores is left out.", "on_G₀W₀'s_levels": "The same sum, on ωB97X-D3(BJ)'s orbitals in that basis, with their binding energies from PySCF's G₀W₀ (density-fitted, by analytic continuation), and with no level moved. Each estimates a band of the photoelectron spectrum, without spin–orbit coupling, though beyond about 20 eV a real band often breaks up into satellites. Levels that DFT puts deeper than 40 eV only keep DFT's energies, and are marked so. A level's make-up is Löwdin's, in the free atoms' orbitals. Each spin has levels of its own, which only roughly stand for the ion's multiplets.", "dipole_and_polarisability": "ωB97M-V without its VV10 term, in PySCF, with all electrons in x2c-TZVPPall and diffuse functions. The polarisability is the electronic part alone, from the dipole in small static fields."}, "checks_against_measurements": ["On 1 measured peak cross section of a transition metal's compound, BEB on Hartree–Fock's levels is off by 0.30 Å² (2.0%), but that is too few to judge. BEB on G₀W₀'s levels is off by 9.7%.", "The rates, and the cross sections away from the peak, aren't checked.", "On 23 measured first photoelectron bands of transition metals' compounds (mostly closed shells), G₀W₀ is off by a mean of 0.25 eV (2.6%) and at most 0.7 eV, which passes the limit of 5% that was set beforehand. Their deeper levels aren't checked.", "On 16 measured polarisabilities (of hydrides, halides, three metallocenes and OsO4), ωB97M-V is off by a mean of 0.31 Å³ (3.6%), which passes the limit of 6% that was set beforehand, as do its trends. It had no case like this one, so this counts as unchecked."], "doubts": ["Some of these results are doubtful; see the notes after them."], "vertical_ionisation_energy_eV": {"ωB97M-V": 8.18, "PBE0-D3(BJ)": 7.97, "r²SCAN-D4": 7.71, "B2GP-PLYP-D3(BJ)": 7.88}, "Hartree–Fock_orbitals_[binding_eV,kinetic_eV,electrons]": [[9.7, 33.4, 1, "moved to the ionisation energy"], [10.1, 28.6, 1], [10.8, 19.8, 1], [10.9, 37.7, 1], [11.1, 17.3, 2], [11.1, 20.8, 2], [11.3, 18.3, 2], [11.8, 24.8, 1], [12.6, 41.5, 1], [12.8, 20.4, 1], [13.1, 39.1, 2], [13.3, 33.1, 1], [13.4, 29.0, 1], [13.5, 41.0, 1], [14.1, 33.5, 2], [14.7, 33.8, 2], [14.8, 28.6, 2], [14.9, 38.5, 2], [15.6, 27.1, 2], [16.0, 29.0, 2], [17.3, 27.0, 2], [17.8, 30.8, 2], [18.0, 34.5, 2], [21.0, 44.4, 2], [26.2, 34.9, 4], [26.8, 44.5, 1], [27.1, 14.3, 3], [27.3, 17.6, 1], [28.6, 46.3, 1], [32.2, 41.1, 1], [33.6, 49.4, 1], [48.2, 51.5, 1], [49.4, 50.3, 1], [51.3, 49.0, 1], [54.7, 49.5, 3], [81.5, 33.1, 1], [85.4, 32.5, 1], [306.5, 435.9, 8], [425.1, 601.9, 2]], "BEB_cross_section_Å²": {"10 eV": 0.193, "12 eV": 1.02, "15 eV": 3.7, "20 eV": 9.14, "30 eV": 16.6, "50 eV": 22.5, "70 eV": 23.6, "100 eV": 22.8, "200 eV": 17.9, "500 eV": 10.4, "1000 eV": 6.3}, "its_peak": {"eV": 72, "Å²": 23.6}, "BEB_rate_coefficient_for_Maxwellian_electrons_m³_per_s": {"kT = 2 eV": {"value": 6.4e-16, "with_the_methods'_highest_and_lowest_ionisation_energies": [6.4e-16, 7.1e-16]}, "kT = 3 eV": {"value": 5.1e-15, "with_the_methods'_highest_and_lowest_ionisation_energies": [5.1e-15, 5.4e-15]}, "kT = 5 eV": {"value": 3.3e-14, "with_the_methods'_highest_and_lowest_ionisation_energies": [3.3e-14, 3.4e-14]}, "kT = 10 eV": {"value": 1.7e-13, "with_the_methods'_highest_and_lowest_ionisation_energies": [1.7e-13, 1.7e-13]}}, "on_G₀W₀'s_levels": {"G₀W₀_levels_[binding_eV,kinetic_eV,electrons,make-up]": [[8.2, 43.0, 1, "50% Br 4p, 49% Mo 4d"], [9.0, 42.6, 1, "69% Mo 4d"], [9.9, 28.5, 2, "69% Br 4p, 22% N 2p"], [10.4, 19.4, 1, "90% Br 4p"], [10.6, 22.3, 2, "82% Br 4p"], [10.7, 18.5, 3, "91% Br 4p"], [10.7, 24.3, 1, "79% Br 4p"], [11.2, 42.2, 1, "33% N 2p, 28% C 2p"], [11.4, 30.1, 1, "50% Br 4p, 49% Mo 4d"], [11.4, 40.1, 1, "33% Mo 4d, 27% C 2p"], [12.1, 21.5, 1, "79% Br 4p"], [12.2, 32.7, 2, "40% C 2p, 27% Br 4p"], [12.3, 24.9, 1, "70% Br 4p, 23% Mo 4d"], [13.1, 33.9, 4, "44% C 2p, 25% H 1s"], [13.5, 39.4, 2, "44% C 2p, 25% H 1s"], [13.8, 29.3, 2, "57% C 2p, 41% H 1s"], [14.6, 28.1, 4, "55% C 2p, 31% H 1s"], [15.9, 28.5, 4, "62% C 2p, 22% H 1s"], [16.3, 35.2, 2, "50% C 2p"], [18.5, 45.3, 2, "23% C 2p, 21% C 2s"], [23.0, 35.7, 4, "47% C 2s, 31% H 1s"], [23.3, 15.0, 4, "90% Br 4s"], [23.6, 47.4, 2, "30% N 2s, 26% C 2s"], [27.6, 44.6, 2, "43% C 2s, 26% N 2s"], [45.3, 50.6, 2, "98% Mo 4p", "DFT's"], [47.5, 49.8, 4, "96% Mo 4p", "DFT's"], [73.8, 33.1, 2, "96% Mo 4s", "DFT's"], [280.4, 435.5, 8, "99% C 1s", "DFT's"], [393.4, 601.3, 2, "100% N 1s", "DFT's"]], "BEB_cross_section_Å²": {"10 eV": 0.249, "12 eV": 1.65, "15 eV": 5.33, "20 eV": 11.8, "30 eV": 20.2, "50 eV": 26.4, "70 eV": 27.3, "100 eV": 26.1, "200 eV": 20.3, "500 eV": 11.7, "1000 eV": 7.03}, "its_peak": {"eV": 68, "Å²": 27.3}, "BEB_rate_coefficient_for_Maxwellian_electrons_m³_per_s": {"kT = 2 eV": 9.2e-16, "kT = 3 eV": 7e-15, "kT = 5 eV": 4.3e-14, "kT = 10 eV": 2.1e-13}, "agreement": "Its first level, at 8.17 eV, is within 1% of ωB97M-V's vertical ionisation energy without its spin–orbit shift. Its peak is 16% above that on Hartree–Fock's levels, and its rate at kT = 3 eV is 38% above theirs."}, "in_ωB97M-V": {"dipole_moment_D": 4.33, "mean_polarisability_Å³": 22.0}, "atoms_in_ωB97X-D3(BJ)_Å": "Mo 0.000 0.000 0.000; C 0.881 3.754 -0.278; C -0.424 3.034 -0.638; C -1.591 3.543 0.215; C -0.728 3.156 -2.135; N -0.232 1.625 -0.340; H 0.783 4.830 -0.492; H 1.112 3.629 0.790; H 1.720 3.355 -0.868; H -2.514 2.994 -0.025; H -1.760 4.614 0.020; H -1.376 3.409 1.285; H 0.101 2.748 -2.733; H -1.646 2.605 -2.390; H -0.870 4.214 -2.404; Br 1.176 -1.247 -1.724; Br -0.900 -0.726 2.138", "notes_on_the_results": {"doubts": ["In the reference determinant of B2GP-PLYP-D3(BJ), Mo(NtBu)Br2⁺ at the neutral's structure is a mixture of spins (⟨S²⟩ is 0.97, against 0.75 for a pure doublet), which makes B2GP-PLYP-D3(BJ) less sure."]}, "run_times": ["ωB97X-D3(BJ) relaxations of a neutral species, with its vibrations, and its single points in four functionals and with spin–orbit coupling, and its ions at that structure, its Hartree–Fock orbitals and its dipole in small fields, in PySCF (17 atoms): 3,895 s on 8 vCPUs (Intel Xeon).", "ωB97X-D3(BJ) single points of a neutral and its cation, with the neutral's Hartree–Fock orbitals and G0W0 levels, in PySCF (17 atoms): 311 s on 8 vCPUs (AMD EPYC)."]}